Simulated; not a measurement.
{"formula": "LaRu4P12", "space_group": "Im-3", "property": "the elastic constants, and the bulk, shear and Young's moduli, in a hybrid", "method": {"name": "small strains in a hybrid, starting from the crystal as relaxed in r²SCANh", "program": "dft", "run_in": "r²SCANh", "in_general": "The crystal is strained slightly along each independent direction, in the hybrid that relaxed it and its own magnetic order. Each cell's atoms are relaxed on a coarse k-mesh, and r²SCAN's change of stress on a fine one corrects for that, except in a magnetic or correlated insulator, or where a strain nearly closes r²SCAN's gap. The moduli are Hill's means at 0 K. The DFT code relaxes the crystal and each strained cell's atoms, and gives the stresses. Our own scripts combine them and fit the constants.", "caveats": ["Those differ slightly, which adds to the error of any difference between the runs, and can by itself fail a check."]}, "caution": "Some of these results are doubtful; see the notes after them.", "values": {"bulk_modulus_in_GPa": 181, "shear_modulus_in_GPa": 115, "Young's_modulus_in_GPa": 285}, "structure": {"cell": {"a": 8.058}, "sites": [["La", "2a", 0, 0, 0], ["Ru", "8c", 0.25, 0.25, 0.25], ["P", "24g", 0, 0.1439, 0.3586]], "relaxed_in": "r²SCANh", "starting_structure": "a calculated one from the Materials Project"}, "notes_on_the_results": {"notes": ["The DFT code strained the relaxed crystal in r²SCANh. Its largest moment is 0.02 μB. Its stresses are corrected for a coarse k-mesh by runs of r²SCAN. r²SCAN has next to no gap there, so a second coarse mesh checks that correction. With unscreened exchange a metal's shear constants may be further off.", "Elastic constants in GPa (atoms relaxed under strains of about 2%): C₁₁ = 326, C₁₂ = 109, C₄₄ = 120.", "A polycrystal, by Hill's mean: bulk modulus 181 GPa, shear modulus 115 GPa, Young's modulus 285 GPa, Poisson's ratio 0.24.", "With 64 k-points on the coarse mesh in place of 32, the bulk and shear moduli are 181 and 115 GPa, and single strains' stiffnesses move by up to 2%.", "Held at r²SCANh's lattice and not its own, and with its atoms relaxed, r²SCAN gives a bulk modulus of 182 GPa and a shear modulus of 112 GPa."], "on_the_method": {"caveats": ["The DFT code strained the relaxed crystal in r²SCANh. Its largest moment is 0.02 μB. Its stresses are corrected for a coarse k-mesh by runs of r²SCAN.", "r²SCAN has next to no gap there, so a second coarse mesh checks that correction. With unscreened exchange a metal's shear constants may be further off.", "With 64 k-points on the coarse mesh in place of 32, the bulk and shear moduli are 181 and 115 GPa, and single strains' stiffnesses move by up to 2%."]}}, "run_times": {"this_calculation": ["r²SCAN relaxation in a fixed cell for the elastic constants, 3 runs (17 atoms, 9×9×9 k-mesh, spin-polarised): from 38 s (3 steps) to 7.0 min (5 steps) on 16 vCPUs, summing to 11 min.", "r²SCANh relaxation in a fixed cell for the elastic constants, 3 runs (17 atoms, 32 k-points, spin-polarised): from 2.6 min (3 steps) to 6.7 min (4 steps) on 16 vCPUs (AMD EPYC), summing to 15 min.", "r²SCAN single point for the elastic constants, 5 runs (17 atoms): from 5 s (32 k-points) to 9 s (4×4×4 k-mesh) on 4 vCPUs (AMD EPYC), summing to 35 s.", "r²SCAN single point for the elastic constants, 3 runs (17 atoms, 9×9×9 k-mesh): 5 to 21 s each on 16 vCPUs (AMD EPYC), summing to 42 s.", "r²SCANh single point for the elastic constants, 2 runs (17 atoms, 4×4×4 k-mesh): 77 to 93 s each on 16 vCPUs (AMD EPYC).", "Together these used 8.1 vCPU-hours."]}}